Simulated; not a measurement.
{"formula": "VFeSi", "space_group": "Pnma", "property": "magnetic moments under pressure", "method": {"name": "r²SCAN, from cells of slightly less and more volume with the shape and atoms relaxed, at 0 K", "program": "dft", "known_error": "In our tests of r²SCAN on three strongly magnetic metals, the net moment's fall with pressure was within 12% of the measured one in two of them, but three times too small in YFe₂, and in 29 crystals whose d ln m/d ln V was 1 or more, another meta-GGA found no magnetic order in half, and typically differed by a factor of two in the rest."}, "notes": ["The remaining notes are on the crystal's structure and ground state.", "r²SCAN puts the magnetic metals Cr, Fe and Co too low in energy beside many of their compounds, so one that has been made can seem unstable, most of all where that element is among its competing phases.", "r²SCAN can give a metal moments that are too large, or that the real one lacks, and can choose the wrong order."], "caution": "The crystal's structure or ground state is in some doubt; see the notes after the results.", "structure": {"cell": {"a": 6.211, "b": 3.251, "c": 7.362}, "sites": [["V", "4c", 0.039, 0.25, 0.1576], ["Fe", "4c", 0.1359, 0.25, 0.5639], ["Si", "4c", 0.2617, 0.25, 0.8612]], "relaxed_in": "r²SCAN", "starting_structure": "a calculated one from the Open Quantum Materials Database"}, "values": {"log_moment_slope_with_log_volume": 2.29, "hydrostatic_bulk_modulus_GPa": 171}, "ground_state": {"method": "r²SCAN", "program": "dft", "energy_above_hull_meV_per_atom": 18, "magnetic_order": "antiferromagnetic"}, "notes_on_the_results": {"notes": ["With 2% less and more volume (steps of 0.02 in ln V), and the shape and atoms relaxed, in the same magnetic order, the pressure changes by +3.58 and −3.27 GPa, which is a bulk modulus of 171 GPa. Each 1% of volume changes a by 0.27%, b by 0.38% and c by 0.34%.", "The integral of the spin density's size, which is 1.06 μB per atom, changes by −4.57% when squeezed and by +4.58% when stretched, so d ln m/d ln V is 2.29.", "The remaining notes are on the crystal's structure and ground state.", "The crystal's relaxation moved far from the starting structure.", "In its magnetic order, a distortion strains the crystal by up to 0.3% and shifts atoms by up to 0.02 Å, which is averaged out in the structure that is given."]}, "run_times": {"this_property": ["r²SCAN relaxation in a fixed cell, 7 runs (24 atoms, 300 k-points, spin-polarised): from 1.7 min (2 steps) to 4.0 min (4 steps) on 16 vCPUs (Intel Xeon), summing to 21 min."]}}